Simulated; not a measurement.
{"formula": "Sr4BiSe2", "space_group": "Cmcm", "property": "electric field gradients and quadrupole couplings", "method": {"name": "r²SCAN+rVV10", "program": "dft", "known_error": "In our tests on 74 crystals, none a known magnet or with a U, 83 quadrupole couplings lay typically 10% from the measured ones, but small ones can be far off, and in four salts with nearly degenerate d orbitals Fe's Mössbauer splittings were mostly 1.6 to 3 times too large."}, "notes": ["The gradients are for atoms at rest. Vzz is the tensor's principal value of largest size. A coupling is the size of eQVzz/h, for the isotope's tabulated quadrupole moment Q (Stone, IAEA, INDC(NDS)-0833, 2021, and for Bi arXiv:2503.19488). A site's number counts its element's sites in the structure's order. The gradients are calculated with harder PAW data than usual, which can change the gradients at elements other than Bi by about a tenth.", "Spin–orbit coupling is left out, which can move the gradients at and beside Bi. In our tests it moved some heavy elements' by next to nothing, and Bi's in Bi₂Se₃ by over half.", "The gradients are those of the magnetic state, whose order, uneven filling of the orbitals or slight distortion can give a site a gradient or an asymmetry that the structure's symmetry forbids. Where it makes a site's atoms differ, the largest is given. An NQR line leaves out the hyperfine field of that order, which would split it.", "The remaining notes are on the crystal's structure and ground state.", "Without spin–orbit coupling, the gap in r²SCAN+rVV10 of a compound of Pb, Bi or Po can be far wider than the real one, as it is in PbTe and Bi₂Te₃.", "r²SCAN+rVV10 can choose the wrong magnetic order, or give one to a crystal that really has none."], "caution": "The crystal's structure or ground state is in some doubt; see the notes after the results.", "structure": {"cell": {"a": 4.563, "b": 14.483, "c": 14.934}, "sites": [["Sr", "4a", 0, 0, 0], ["Sr", "4c", 0, 0.4414, 0.25], ["Sr", "8f", 0, 0.2691, 0.6237], ["Bi", "4c", 0, 0.1114, 0.25], ["Se", "8f", 0, 0.3664, 0.0559]], "relaxed_in": "r²SCAN+rVV10", "starting_structure": "a calculated one from the Alexandria database"}, "values": {"sites": {"Sr1": {"Vzz_1e21_V_per_m2": 7.29, "asymmetry": 0.3, "isotope": "87Sr", "quadrupole_coupling_size_MHz": 53.8, "highest_NQR_line_MHz": 8.9}, "Sr2": {"Vzz_1e21_V_per_m2": 1.04, "asymmetry": 0.51, "isotope": "87Sr", "quadrupole_coupling_size_MHz": 7.7, "highest_NQR_line_MHz": 1.26}, "Sr3": {"Vzz_1e21_V_per_m2": -1.46, "asymmetry": 0.7, "isotope": "87Sr", "quadrupole_coupling_size_MHz": 10.8, "highest_NQR_line_MHz": 1.72}, "Bi": {"Vzz_1e21_V_per_m2": -34.7, "asymmetry": 0.57, "Vzz_axis": "along a", "isotope": "209Bi", "quadrupole_coupling_size_MHz": 354, "highest_NQR_line_MHz": 57.3}, "Se": {"Vzz_1e21_V_per_m2": 2.31, "asymmetry": 0.15}}}, "ground_state": {"method": "r²SCAN+rVV10", "program": "dft", "energy_above_hull_meV_per_atom": 66, "magnetic_order": "antiferromagnetic"}, "notes_on_the_results": {"notes": ["By Löwdin's projections, Bi's p orbital along the axis of Vzz holds 1.39 electrons, and the two across it 1.31 each on average. These counts move charge from anions to cations, so they compare only between sites with like neighbours, and to about 0.03 electron. In our tests an imbalance of under 0.2 electron followed the gradient poorly.", "The remaining notes are on the crystal's structure and ground state.", "The ground state's band edges weren't searched for again with spin–orbit coupling, so its gap with that may be too wide."]}, "run_times": {"this_property": ["r²SCAN+rVV10 single point with electric field gradients (28 atoms, 96 k-points, spin-polarised, 800 eV cutoff): 12 min on 16 vCPUs (Intel Xeon).", "r²SCAN+rVV10 single point (28 atoms, 96 k-points, spin-polarised): 7.4 min on 16 vCPUs (Intel Xeon).", "Together these used 5.2 vCPU-hours."]}}